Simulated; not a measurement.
{"formula": "Na6MnSe4", "space_group": "P6_3mc", "property": "dielectric response", "method": {"name": "r²SCAN+rVV10 finite displacements for the vibrations and the Born charges, by forces and Berry phases, and HSE06 perturbation theory for the electronic permittivity, at 0 K, in its magnetic order and averaged over that order's domains", "program": "dft", "known_error": "In our tests of this method on magnetic insulators in which HSE06 gave a value, most of them with a U, the electronic permittivity was typically 5% from the measured one (12 crystals, whose mean errors reached 10%), and the static one typically 7% (15, many measured at room temperature, whose mean errors reached 21%)."}, "notes": ["The indices and the reflectance, at normal incidence, hold well below the gap and above the vibrations, and the polarisability is by Clausius and Mossotti's relation. A single permittivity is a mean over directions, and the single index and the reflectance follow from the mean electronic permittivity. The principal indices are listed lowest first, and the birefringence is their spread.", "Tensors have x along a and y in the plane of a and b, and a Born tensor is that of the atom at its site's listed position, with a row for each direction of the field. An element's sites are numbered in the structure's order.", "The listed frequencies are harmonic, at Γ and transverse, with each degenerate set given once. Stability away from Γ wasn't calculated.", "The static permittivity is for a cell that keeps its shape, so it leaves out any part from a piezoelectric strain.", "The remaining notes are on the crystal's structure and ground state.", "Without a U, the gap in r²SCAN+rVV10 of a compound with moments on an open d shell can be several times too narrow.", "r²SCAN+rVV10 can choose the wrong magnetic order, or give one to a crystal that really has none."], "caution": "Some of these results are doubtful; see the notes after them.", "structure": {"cell": {"a": 9.308, "c": 7.144}, "sites": [["Na", "6c", 0.1476, 0.8524, 0], ["Na", "6c", 0.4702, 0.5298, 0.3298], ["Mn", "2b", "1/3", "2/3", 0.7099], ["Se", "2b", "1/3", "2/3", 0.0635], ["Se", "6c", 0.1849, 0.8151, 0.6011]], "relaxed_in": "r²SCAN+rVV10", "starting_structure": "a measured one from the Crystallography Open Database"}, "values": {"static_permittivity": 8.08, "electronic_permittivity": 3.97, "ionic_permittivity": 4.11, "refractive_index": 1.99, "principal_refractive_indices": [1.983, 1.983, 2.013], "birefringence": 0.03, "reflectance_below_the_gap": 0.11, "electronic_polarisability_Å3_per_formula_unit": 31.8, "static_permittivity_tensor": [[7.94, 0, 0], [0, 7.94, 0], [0, 0, 8.37]], "electronic_permittivity_tensor": [[3.93, 0, 0], [0, 3.93, 0], [0, 0, 4.05]], "born_charges_e": [{"site": "Na1", "mean": 1.03, "tensor": [[0.98, 0.14, -0.07], [0.14, 1.15, 0.04], [-0.15, 0.09, 0.96]]}, {"site": "Na2", "mean": 1.07, "tensor": [[1.16, -0.23, -0.16], [-0.23, 0.9, 0.09], [-0.04, 0.02, 1.15]]}, {"site": "Mn", "mean": 1.45, "tensor": [[1.39, 0, 0], [0, 1.39, 0], [0, 0, 1.57]]}, {"site": "Se1", "mean": -1.95, "tensor": [[-1.67, 0, 0], [0, -1.67, 0], [0, 0, -2.52]]}, {"site": "Se2", "mean": -1.93, "tensor": [[-2.07, 0.12, -0.23], [0.12, -1.93, 0.13], [-0.17, 0.1, -1.8]]}], "infrared_active_frequencies_cm-1": [73, 91, 110, 113, 115, 127, 133, 137, 147, 152, 157, 165, 169, 189, 222, 231, 240], "permittivity_that_each_adds": [0.05, 0.0, 0.01, 0.0, 0.46, 0.4, 0.38, 1.19, 0.11, 0.05, 0.08, 0.46, 0.4, 0.02, 0.12, 0.33, 0.04], "other_optical_frequencies_cm-1": [53, 59, 70, 70, 82, 83, 104, 107, 111, 118, 123, 124, 127, 145, 154, 156, 163, 178, 192, 212, 218, 218, 222, 228, 233], "highest_polar_longitudinal_frequency_cm-1": 257}, "ground_state": {"method": "r²SCAN+rVV10", "program": "dft", "energy_above_hull_meV_per_atom": 0, "magnetic_order": "antiferromagnetic"}, "notes_on_the_results": {"notes": ["Those differ slightly, which adds to the error of any difference between the runs, and can by itself fail a check.", "Perturbation theory here doesn't take r²SCAN with spin, so the electronic permittivity is HSE06's, on the same structure. The field's k-mesh was a little too coarse. So HSE06's response is corrected by half of the change that PBEsol+U shows from that mesh to a converged one, since HSE06's electronic permittivity changed by about that share in our tests. Uncorrected, the mean electronic permittivity is 3.88.", "Of the 4.11 that the ions add to the mean permittivity, 1.19 comes from the vibration at 137 cm⁻¹ (kinetic energy 83% Na and 16% Se), 0.46 from that at 165 cm⁻¹ (68% Na and 31% Se) and 0.46 from that at 115 cm⁻¹ (49% Na and 49% Se). The polar vibrations' mean frequency, weighted by what each adds and taken over inverse squares, is 144 cm⁻¹.", "The lowest optical vibration's kinetic energy is 72% Se and 27% Na, and the highest one's 50% Mn, 30% Na and 20% Se.", "For comparison, the crystal was relaxed again and calculated wholly in PBEsol, with a U of 3.9 eV on Mn, without dispersion forces. Its volume there is 1.7% larger. Its gap on the k-mesh is then 1.67 eV. That gives a mean electronic permittivity of 4.47 and a static one of 9.34, with the lowest vibration at 50 cm⁻¹. That relaxation, and any run in PBEsol with phonons or Berry phases, count in this record's times, but not in its values."]}, "run_times": {"this_property": ["r²SCAN+rVV10 finite-difference Γ-point phonons with their ground state (44 atoms, 3×3×3 k-mesh, spin-polarised): 55 min on 16 vCPUs (AMD EPYC).", "r²SCAN+rVV10 single point with Berry-phase polarisation, 77 runs (44 atoms, 4×4×4 k-mesh, spin-polarised): 79 s to 11 min each on 16 vCPUs, summing to 5.6 h.", "HSE06 single point (44 atoms, 4 k-points, spin-polarised): 3.6 min on 16 vCPUs (Intel Xeon).", "HSE06 DFPT permittivity and Born charges with their ground state (44 atoms, 4 k-points, spin-polarised): 1.7 h on 32 vCPUs (Intel Xeon).", "PBEsol+U single point, 3 runs (44 atoms, spin-polarised): from 21 s (16 k-points) to 65 s (45 k-points) on 16 vCPUs, summing to 2.2 min.", "PBEsol+U single point with band energies, 4 runs (44 atoms, 45 k-points, spin-polarised): from 47 s (bands at 5 k-points) to 3.1 min (bands at 50 k-points) on 16 vCPUs, summing to 7.0 min.", "PBEsol+U DFPT permittivity and Born charges with their ground state (44 atoms, 4 k-points, spin-polarised): 14 min on 16 vCPUs (Intel Xeon).", "PBEsol+U DFPT permittivity and Born charges with their ground state (44 atoms, 3×3×3 k-mesh, further k-points of its own for the field's response, spin-polarised): 10 min on 16 vCPUs (Intel Xeon).", "PBEsol+U relaxation (44 atoms, 16 k-points, spin-polarised, 5 steps): 36 s on 16 vCPUs (AMD EPYC).", "PBEsol+U DFPT Γ-point phonons, permittivity and Born charges with their ground state (44 atoms, 3×3×3 k-mesh, further k-points of its own for the field's response, spin-polarised): 22 min on 32 vCPUs (Intel Xeon).", "Together these used 181 vCPU-hours."]}}